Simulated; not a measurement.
{"formula": "Ba3Cu6Ga5", "space_group": "Immm", "property": "plasma frequency and Fermi velocity", "method": {"name": "r²SCAN", "program": "The DFT code and BoltzTraP2 26.3.1", "known_error": "In our tests on 28 metals, its plasma frequencies missed the measured ones by 13% in the median and were mostly too high, most of all in the magnets Fe and FeSn, at 1.7 and 2.6 times the measured."}, "notes": ["BoltzTraP2 interpolated the bands from 901 irreducible k-points. The sums over the Fermi surface are at 300 K, without spin–orbit coupling. The plasma frequency is Drude's, unscreened. All electrons are taken to have one mean free path λ, which isn't calculated. Correlations that make electrons heavier are left out."], "values": {"plasma_frequency_eV": 3.43, "rms_fermi_velocity_1e5_m_per_s": 4.0, "resistivity_times_mean_free_path_1e-16_ohm_m2": 19.5, "lowest_plasma_frequency_eV": 2.43, "highest_plasma_frequency_eV": 4.46, "resistivity_times_mean_free_path_along_best_axis_1e-16_ohm_m2": 12.2, "resistivity_times_mean_free_path_along_worst_axis_1e-16_ohm_m2": 34.9}, "structure": {"cell": {"a": 4.199, "b": 11.153, "c": 12.291}, "sites": [["Ba", "2a", 0, 0, 0], ["Ba", "4i", 0, 0, 0.2786], ["Cu", "4h", 0, 0.1689, 0.5], ["Cu", "8l", 0, 0.3004, 0.1081], ["Ga", "2d", 0.5, 0, 0.5], ["Ga", "8l", 0, 0.2974, 0.3295]], "relaxed_in": "r²SCAN", "starting_structure": "a calculated one from the Alexandria database"}, "ground_state": {"method": "r²SCAN", "program": "dft", "energy_above_hull_meV_per_atom": 104, "magnetic_order": "none"}, "notes_on_the_results": {"notes": ["The plasma frequency is 4.46 eV along a, 3.08 along c and 2.43 along b, with a root mean square of 3.43. On their own k-mesh, these sums have 0.58 states per eV and atom at the Fermi level.", "The resistivity times λ is 12.2 × 10⁻¹⁶ Ω m² along a, 23.1 along c and 34.9 along b, with a harmonic mean of 19.5."]}, "run_times": {"this_property": ["r²SCAN single point with band energies, 7 runs (14 atoms, 160 k-points): from 18 s (bands at 60 k-points) to 98 s (bands at 901 k-points) on 16 vCPUs, summing to 5.5 min.", "BoltzTraP2, band interpolation and Boltzmann transport, 4 runs (14 atoms): from 4 s (8 bands, 60 irreducible k-points) to 7 s (9 bands, 901 irreducible k-points) on 4 vCPUs (Intel Xeon), summing to 20 s.", "Together these used 89 vCPU-minutes."]}}